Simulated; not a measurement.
{"material": "A free film of monoclinic (P2₁/c) ZrO2 with (001) faces, 6 layers of cations thick, in a 2×1 cell, at its crystal's own lattice, bare, doped with 1 × (1 Ge for Zr) in the cell", "series": ["A free film of ZrO2, 6 layers of cations thick, with 4 in each, at its crystal's own lattice, doped with 1 × (1 Ge for Zr) in the cell. What changes is the phase and its face.", "A free film of a compound in the phase monoclinic (P2₁/c) with (001) faces, 6 layers of cations thick, in a 2×1 cell, at its crystal's own lattice, bare, doped with 1 × (1 Ge for the host's cation) in the cell. What changes is the compound.", "A free film of monoclinic (P2₁/c) ZrO2 with (001) faces, 6 layers of cations thick, in a 2×1 cell, at its crystal's own lattice, bare, doped with 1 × (a dopant's neutral group) in the cell. What changes is the dopant."], "method": "Plane-wave PAW DFT in VASP 6.6.1, with static nuclei and a 600 eV cutoff, on a neutral periodic film of Zr23GeO48 with 14 Å of vacuum and a dipole correction. It was cut from the crystal's r²SCAN+rVV10 structure (indexed on a cell of 5.130, 5.234 and 5.291 Å at 90.0°, 99.1° and 90.0°), with a face of 10.259 × 5.234 Å at 90.0°. Energies are on a 1×2 k-mesh that is shifted off Γ. Levels are on a 1×2 one with Γ, which can miss a band's edge, and so are HSE06's energies, as differences from r²SCAN+rVV10's. One-shot HSE06 is HSE06's energy and levels on r²SCAN+rVV10's orbitals, without self-consistency. There is no vibrational energy, substrate or electrode. The cell has 24 cation sites, 4 in each layer, so the dopants aren't dilute. At each depth the learned potential PET-MAD, with an electrostatic term of ours, searched their sites and surroundings, from the undoped film's r²SCAN+rVV10 structure. The dopants stay in the named layers of cations, or for an anion beside them, and anything that only balances their charge may lie about a layer further. The middle is only 2 layers under a face's, so it isn't the bulk. It is both central layers, which dopants may share, so the sign of the vacuum's step there can depend on which the search took. r²SCAN+rVV10 relaxed the lowest few, with every atom free and steps from PET-MAD, and the other functionals' values are single points on the lowest that keeps the phase, or failing that the lowest. For the solution energy the undoped film takes up 1 cation of rutile GeO2 and gives off 1 cation of monoclinic ZrO2. By our own mark, a doped film keeps its phase if the bonds of the half of its cations that lie furthest from the dopants are, as vectors, within 0.16 Å of the undoped film's on average.", "known_errors": ["r²SCAN+rVV10's segregation energies, against 4 estimated from annealed surfaces (Y in ZrO2 and Al2O3, Ca in MgO and Mg in Al2O3): 143% off on average (our mark is 50%), and 3 are too large in size; 4 of 4 have the right sign. This missed our marks. Their trends across dopants, and the solution energies, are unchecked.", "The crystals' ionisation energies in HSE06, one-shot or self-consistent, against 9 from photoemission on oxides and GaN: 7% off on average (our mark is 10%), and 3 are too large in size; the changes between them are 71% off (mark 50%), and 24 of 27 go the right way. This missed our marks.", "A search with twice the effort, from another seed, found a lower form, by over 0.05 eV a cell, in 3 of 35 of the dopants' depths that keep their phase. The largest gain was 1.05 eV a cell, or 70% of their mean solution energy.", "In PBEsol, Quantum ESPRESSO's energies for each area differ from VASP's by 1.1% on average, in 82 of our bare films.", "On average over the 319 of our bare ZrO2 films that had both, one-shot HSE06 differs from self-consistent HSE06 by 0.2% in the energy for each area, +0.05 eV (+0.6%) in the ionisation energy and +0.12 eV (+2.4%) in the gap.", "A dopant's own empty level may be further off. One-shot gaps are wider than self-consistent ones by 10% in TiO2, 32% in CeO2, and within 5% of them in our other compounds that had both.", "A doped film often has several nearly tied forms, and which is lowest can change the vacuum's step by 1 eV, or as much as its whole size."], "doubts": ["Some of these results are doubtful; see the notes after them."], "thickness_at_the_crystal's_density_nm": 1.57, "segregation_energy_eV_per_Ge": {"about": "The film's energy with the dopants there, over that with them in its middle.", "in the top layer": {"r²SCAN+rVV10": -1.103, "r²SCAN": -1.122, "PBEsol": -1.109, "LDA": -1.194, "one-shot HSE06": -1.322, "methods_agree_on_the_sign": "yes"}, "in the second layer": {"r²SCAN+rVV10": -0.259, "r²SCAN": -0.276, "PBEsol": -0.236, "LDA": -0.22, "one-shot HSE06": -0.312, "methods_agree_on_the_sign": "yes"}}, "about_the_edges": "Against the vacuum beside each face. The film's own edges are its last filled and first empty levels, wherever in the film they lie.", "the_undoped_film's_own_edges_eV": {"r²SCAN+rVV10": {"top": {"ionisation_energy": 8.11, "electron_affinity": 3.84}, "bottom": {"ionisation_energy": 8.11, "electron_affinity": 3.84}, "gap": 4.27}, "one-shot HSE06": {"top": {"ionisation_energy": 8.86, "electron_affinity": 3.36}, "bottom": {"ionisation_energy": 8.87, "electron_affinity": 3.37}, "gap": 5.5}}, "about_the_sites": "Coordinations are Hoppe's effective ones, with their weighted bond lengths, and charges are Bader's.", "with_the_dopants": {"in the top layer": {"search": "PET-MAD relaxed 191 starts, of which 0 left the phase, and r²SCAN+rVV10 relaxed 1. Of PET-MAD's starts, 9 came from the forms that like dopants or hosts take.", "r²SCAN+rVV10_change_in_the_bonds_far_from_them_A": 0.02, "that_change_in_each_layer_from_the_top_A": [0.36, 0.19, 0.06, 0.03, 0.02, 0.02], "solution_energy_eV_per_Ge": {"r²SCAN+rVV10": -0.471, "r²SCAN": -0.538, "PBEsol": -0.56, "LDA": -0.495, "one-shot HSE06": -0.709, "methods_agree_on_the_sign": "yes"}, "change_from_the_undoped_film_in_the_top's_vacuum_over_the_bottom's_eV": {"r²SCAN": -0.22, "PBEsol": -0.2, "LDA": -0.21}, "the_film's_own_edges_eV": {"r²SCAN+rVV10": {"top": {"ionisation_energy": 7.88, "electron_affinity": 3.62}, "bottom": {"ionisation_energy": 8.11, "electron_affinity": 3.85}, "gap": 4.26}, "one-shot HSE06": {"top": {"ionisation_energy": 8.63, "electron_affinity": 3.14}, "bottom": {"ionisation_energy": 8.86, "electron_affinity": 3.37}, "gap": 5.49}}, "r²SCAN+rVV10_sites": [{"what": "Ge", "depth_under_the_top_layer_A": -0.18, "coordination": 3.9, "bond_A": 1.756, "bader_charge_e": 2.44}]}, "in the second layer": {"search": "PET-MAD relaxed 185 starts, of which 0 left the phase, and r²SCAN+rVV10 relaxed 2. Of PET-MAD's starts, 11 came from the forms that like dopants or hosts take. The others ended +0.25 eV from this one.", "r²SCAN+rVV10_change_in_the_bonds_far_from_them_A": 0.03, "that_change_in_each_layer_from_the_top_A": [0.24, 0.26, 0.09, 0.03, 0.02, 0.01], "solution_energy_eV_per_Ge": {"r²SCAN+rVV10": 0.372, "r²SCAN": 0.308, "PBEsol": 0.313, "LDA": 0.479, "one-shot HSE06": 0.3, "methods_agree_on_the_sign": "yes"}, "change_from_the_undoped_film_in_the_top's_vacuum_over_the_bottom's_eV": {"PBEsol": 0.12, "LDA": 0.12}, "the_film's_own_edges_eV": {"r²SCAN+rVV10": {"top": {"ionisation_energy": 8.08, "electron_affinity": 3.99}, "bottom": {"ionisation_energy": 7.94, "electron_affinity": 3.85}, "gap": 4.09}, "one-shot HSE06": {"top": {"ionisation_energy": 8.85, "electron_affinity": 3.55}, "bottom": {"ionisation_energy": 8.71, "electron_affinity": 3.41}, "gap": 5.3}}, "r²SCAN+rVV10_sites": [{"what": "Ge", "depth_under_the_top_layer_A": 2.96, "coordination": 5.1, "bond_A": 1.881, "bader_charge_e": 2.5}]}, "in the middle": {"search": "PET-MAD relaxed 186 starts, of which 2 left the phase, and r²SCAN+rVV10 relaxed 3. Of PET-MAD's starts, 12 came from the forms that like dopants or hosts take. The others ended -0.17 (out of the phase) and -0.17 (out of the phase) eV from this one.", "r²SCAN+rVV10_change_in_the_bonds_far_from_them_A": 0.04, "that_change_in_each_layer_from_the_top_A": [0.09, 0.15, 0.21, 0.08, 0.03, 0.02], "solution_energy_eV_per_Ge": {"r²SCAN+rVV10": 0.632, "r²SCAN": 0.584, "PBEsol": 0.55, "LDA": 0.699, "one-shot HSE06": 0.613, "methods_agree_on_the_sign": "yes"}, "the_film's_own_edges_eV": {"r²SCAN+rVV10": {"top": {"ionisation_energy": 8.18, "electron_affinity": 3.99}, "bottom": {"ionisation_energy": 8.02, "electron_affinity": 3.84}, "gap": 4.18}, "one-shot HSE06": {"top": {"ionisation_energy": 8.94, "electron_affinity": 3.52}, "bottom": {"ionisation_energy": 8.78, "electron_affinity": 3.36}, "gap": 5.42}}, "r²SCAN+rVV10_sites": [{"what": "Ge", "depth_under_the_top_layer_A": 5.46, "coordination": 4.9, "bond_A": 1.875, "bader_charge_e": 2.48}]}}, "r²SCAN+rVV10_structure_with_the_dopants_in_the_top_layer": {"cell_A": [[10.259, 0.0, 0.0], [0.0, 5.234, 0.0], [0.0, 0.0, 29.4]], "fractional_positions": {"O": "0.7021 0.6717 0.7612; 0.1821 0.1190 0.7574; 0.4797 0.2018 0.7559; 0.8849 0.1169 0.7486; 0.9475 0.6382 0.7114; 0.4343 0.7071 0.7061; 0.2099 0.3094 0.6785; 0.7030 0.3375 0.6750; 0.7410 0.8338 0.6737; 0.2208 0.8204 0.6703; 0.4631 0.2486 0.6658; 0.9752 0.2304 0.6589; 0.4791 0.8005 0.6136; 0.9813 0.7813 0.6110; 0.7818 0.2545 0.5923; 0.2794 0.2668 0.5923; 0.7393 0.7479 0.5850; 0.2424 0.7563 0.5828; 0.5429 0.2207 0.5701; 0.0427 0.2069 0.5651; 0.5181 0.7090 0.5218; 0.0166 0.7050 0.5210; 0.8221 0.2482 0.5042; 0.3235 0.2483 0.5040; 0.2834 0.7574 0.4948; 0.7824 0.7574 0.4940; 0.5870 0.2980 0.4779; 0.0905 0.3078 0.4757; 0.0589 0.7996 0.4300; 0.5664 0.7902 0.4300; 0.8624 0.2594 0.4157; 0.3649 0.2524 0.4153; 0.3247 0.7448 0.4070; 0.8259 0.7557 0.4028; 0.1272 0.2063 0.3870; 0.6248 0.2292 0.3869; 0.1264 0.7394 0.3362; 0.6247 0.7907 0.3330; 0.8943 0.2637 0.3298; 0.3814 0.1874 0.3266; 0.3848 0.6981 0.3224; 0.8802 0.7689 0.3120; 0.1649 0.2914 0.2942; 0.6571 0.3415 0.2933; 0.1063 0.7892 0.2458; 0.3956 0.8395 0.2407; 0.6749 0.8354 0.2400; 0.9045 0.2909 0.2388", "Ge": "0.8161 0.8370 0.7296", "Zr": "0.5746 0.4617 0.7234; 0.0423 0.2985 0.7233; 0.3355 0.0547 0.7174; 0.3424 0.5570 0.6415; 0.8514 0.5328 0.6394; 0.6264 0.0643 0.6294; 0.1291 0.0500 0.6245; 0.3940 0.9653 0.5516; 0.8899 0.9567 0.5510; 0.6725 0.4630 0.5377; 0.1721 0.4642 0.5368; 0.4341 0.5462 0.4613; 0.9341 0.5445 0.4603; 0.2132 0.0416 0.4479; 0.7146 0.0512 0.4475; 0.4739 0.9603 0.3721; 0.9789 0.9626 0.3696; 0.2602 0.4462 0.3578; 0.7458 0.4842 0.3575; 0.2532 0.9356 0.2821; 0.0135 0.5192 0.2777; 0.7888 0.0721 0.2736; 0.5400 0.6535 0.2731"}}, "notes_on_the_results": {"doubts": ["The film with the dopants in the middle is only metastable. Another, in which the bonds far from them change by 0.28 Å, lies 0.17 eV a cell lower in r²SCAN+rVV10. No barrier towards the lower film was calculated, so this one may only rest on a shoulder on the way there.", "The undoped film may have such a lower form too, whether or not its own record has found one, so this doesn't show that the dopants cause it."]}, "run_times": ["a crystal's r²SCAN+rVV10 relaxation in VASP, with steps from PET-MAD, 10 runs (12 to 24 atoms): 274 to 1,537 s each on 16 vCPUs (AMD EPYC, Intel Xeon).", "a search of the faces with the learned potential PET-MAD, 4 runs (36 to 72 atoms): 185 to 308 s each on 16 vCPUs (AMD EPYC, Intel Xeon).", "a film's r²SCAN+rVV10 relaxation in VASP, with steps from PET-MAD, 15 runs (36 to 72 atoms): 556 to 2,489 s each on 16 vCPUs (AMD EPYC, Intel Xeon).", "a crystal's r²SCAN+rVV10 relaxation in VASP, with steps from PET-MAD, 3 runs (6 to 12 atoms): 330 to 446 s each on 8 vCPUs (AMD EPYC, Intel Xeon).", "a search of the dopants' sites with the learned potential PET-MAD, 6 runs (72 atoms): 104 to 192 s each on 32 vCPUs (AMD EPYC, Intel Xeon).", "a search of the dopants' sites with the learned potential PET-MAD, 9 runs (72 atoms): 54 to 97 s each on 8 vCPUs (AMD EPYC, Intel Xeon).", "a film's single points in VASP, in r²SCAN+rVV10, r²SCAN, PBEsol and the LDA, with Bader's charges by critic2, 4 runs (72 atoms): 1,791 to 3,216 s each on 16 vCPUs (AMD EPYC, Intel Xeon).", "a film's one-shot HSE06 single point in VASP, after one in r²SCAN+rVV10, 4 runs (72 atoms): 1,255 to 2,403 s each on 16 vCPUs (AMD EPYC, Intel Xeon).", "a crystal's single points in VASP, in r²SCAN+rVV10, r²SCAN, PBEsol and the LDA, with Bader's charges by critic2, 2 runs (6 to 24 atoms): 253 to 558 s each on 8 vCPUs (AMD EPYC).", "a crystal's one-shot HSE06 single point in VASP, after one in r²SCAN+rVV10 (24 atoms): 138 s on 16 vCPUs (AMD EPYC).", "a crystal's one-shot HSE06 single point in VASP, after one in r²SCAN+rVV10, 2 runs (6 to 12 atoms): 197 to 269 s each on 8 vCPUs (AMD EPYC).", "a crystal's single points in VASP, in r²SCAN+rVV10, r²SCAN, PBEsol and the LDA, with Bader's charges by critic2 (12 atoms): 179 s on 16 vCPUs (AMD EPYC)."]}